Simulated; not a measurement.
{"formula": "Ca2Sb2S5", "space_group": "P2_1/c", "property": "point defect", "of": {"defect": "interstitial H"}, "method": {"name": "DD-RSH-CAM supercell at one k-point, with the atoms held where r²SCAN+rVV10 left them after a search in PBEsol, and corrected for its size", "program": "VASP 6.6.1, with our DFT code for the band gap and the permittivities, our DFT code for the step to the valence-band top, and pydefect 0.10.1 for the correction", "known_error": "Hydrogen's levels were 0.13 eV from measured ones on average in eight semiconductors. Any check of this hybrid's levels against measurement, here or in the notes, used r²SCAN's step from the supercell's highest filled level to the valence-band top. None was repeated with the hybrid's own step, which is used here. That step is calculated in our DFT code, and is taken to be the same in VASP."}, "notes": ["Charges from +1 to −1 were calculated, in a supercell of 72 atoms whose images lie 11.4 Å apart. There, at one mean-value k-point, away from Γ, VASP relaxed eleven defect structures with PBEsol, and then, with r²SCAN+rVV10, the best at each charge that the defect held. A relaxation stops, often at its first step in the second functional, once it is predicted to gain under 4 meV more in the first or 8 meV in the second, and that gain is counted. One that runs out of steps may have up to 50 meV left. The size correction (after Kumagai and Oba) uses a static permittivity of 12.1 to 19.0 by axis.", "Only its likeliest places were calculated, so a lower one may have been missed. Only the nearest neighbours are listed, so longer bonds may be left out.", "The remaining notes are on the crystal's structure and ground state.", "The gap in r²SCAN+rVV10 is typically 20 to 30% too narrow, by our tests."], "structure": {"cell": {"a": 15.04, "b": 5.689, "c": 11.33, "beta": 111.17}, "sites": [["Ca", "4e", 0.1059, 0.2211, 0.3068], ["Ca", "4e", 0.3342, 0.231, 0.1672], ["Sb", "4e", 0.124, 0.7421, 0.5721], ["Sb", "4e", 0.3846, 0.6596, 0.9467], ["S", "4e", 0.0976, 0.7225, 0.2754], ["S", "4e", 0.1209, 0.191, 0.0633], ["S", "4e", 0.2983, 0.7309, 0.1581], ["S", "4e", 0.3044, 0.2206, 0.4033], ["S", "4e", 0.4998, 0.0111, 0.6534]], "relaxed_in": "r²SCAN+rVV10", "starting_structure": "a measured one from the Crystallography Open Database"}, "values": {"host_band_gap_eV": 2.39, "stable_charges": [1, -1], "transition_levels": [{"charges": "+1/-1", "above_valence_band_eV": 1.48, "below_conduction_band_eV": 0.91}]}, "ground_state": {"method": "r²SCAN+rVV10", "program": "our DFT code", "energy_above_hull_meV_per_atom": 1, "magnetic_order": "none"}, "notes_on_the_results": {"notes": ["VASP then ran DD-RSH-CAM on four of the defect's structures and on the perfect cell, with the atoms held. Those are the states that were stable in r²SCAN or might become so, and the hybrid hasn't tested any other charge. The valence-band top is the perfect cell's highest level, moved by DD-RSH-CAM's own step from its k-point to the true top, and the gap of 2.4 eV is DD-RSH-CAM's by our DFT code. These values leave out spin–orbit coupling, which narrows the ground state's gap by 0.05 eV. The step from the perfect cell's highest filled level to the valence-band top is 0.38 eV, by two DD-RSH-CAM runs in our DFT code on r²SCAN+rVV10's structures: the perfect supercell at its one k-point, and the crystal's own cell on a k-mesh. Having only one k-point shifts that level, usually downwards through the exact exchange, and counting the step from it cancels that error. DD-RSH-CAM's share of exact exchange falls from 100% at short range to 14% at long range, which is the inverse of the crystal's electronic permittivity, and is half way between at 0.4 Å.", "As the Fermi level rises through the gap, the defect's charge goes from +1 to −1. (+1/−1) lies 1.48 eV above the valence-band top and 0.91 eV below the conduction-band bottom. It takes more than one electron at once (negative U), and there the charge 0 lies 0.36 eV higher.", "Counting from the valence-band top, the study from r²SCAN+rVV10's energies, in HSE06's gap of 2.1 eV, has (+1/−1) at 1.19 eV. That puts (+1/−1) 0.95 eV below HSE06's conduction-band bottom.", "At a charge of +1, it has 1 S at 1.38 Å. At a charge of −1, it has 1 Sb at 1.86 Å."]}, "run_times": {"this_property": ["Our DFT code, r²SCAN DFPT permittivity and Born charges with their ground state (36 atoms, 18 k-points, 240-point k-mesh for the density and further k-points of its own for the field's response): 29 s on one H100 GPU.", "Our DFT code, RPA@r²SCAN dielectric matrix at one q-point with its ground state (36 atoms, 2 k-points, 3,771 empty bands, 100 eV screening cutoff): 8.4 min on 16 vCPUs (Intel Xeon).", "Our DFT code, DD-RSH-CAM single point (36 atoms, 12 k-points): 2.9 min on 32 vCPUs (AMD EPYC).", "Our DFT code, DD-RSH-CAM's screened stand-in single point with band energies (36 atoms, 12 k-points, bands at 2 k-points): 4.9 min on 32 vCPUs (Intel Xeon).", "Our DFT code, r²SCAN single point (36 atoms, 12 k-points): 28 s on 4 vCPUs (AMD EPYC).", "Our DFT code, r²SCAN single point (36 atoms, 48 k-points): 23 s on 16 vCPUs (AMD EPYC).", "Our DFT code, r²SCAN single point with band energies, 6 runs (36 atoms, 12 k-points): from 13 s (bands at 10 k-points) to 52 s (bands at 60 k-points) on 16 vCPUs (AMD EPYC), summing to 2.6 min.", "Our DFT code, HSE06 single point with band energies (36 atoms, 12 k-points, bands at 2 k-points): 3.6 min on 32 vCPUs (Intel Xeon).", "Our DFT code, r²SCAN single point with band energies (36 atoms, 30 k-points, bands at 4 k-points): 25 s on 16 vCPUs (Intel Xeon).", "Our DFT code, r²SCAN DFPT Γ-point phonons, permittivity and Born charges with their ground state (36 atoms, 18 k-points): 92 min on 16 vCPUs (Intel Xeon).", "pydefect, finite-size charge corrections, 18 runs: 2 to 3 s each on 4 vCPUs (AMD EPYC), summing to 43 s.", "Our DFT code, DD-RSH-CAM single point of the perfect supercell for the step to the valence-band top (72 atoms, 1 k-point): 24 s on 16 vCPUs (Intel Xeon).", "Our DFT code, DD-RSH-CAM single point with band edges for the step to the valence-band top (36 atoms, 30 k-points): 1.9 min on 16 vCPUs (Intel Xeon).", "Its runs, timed or not, include those on the perfect crystal, and the semilocal search for the defect's structures."]}}